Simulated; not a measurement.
{"formula": "Ba2AlAmO5", "space_group": "P2_1", "property": "band gap", "method": {"name": "HSE06, without phonons or spin–orbit coupling", "program": "our DFT code", "known_error": "We have no test on such magnets, and in our tests on four magnetic dioxides of actinides HSE06 missed the measured gap by 0.3 eV on average."}, "notes": ["With americium this gap may depend on the code: in our one test, of its diiodide, VASP's was 0.4 eV narrower than our DFT code's.", "HSE06 with spin–orbit coupling isn't set up here for magnets.", "Spin–orbit coupling, which is left out, splits a partly filled f shell, and may change this gap markedly.", "Coordinates of k are in the reciprocal axes of the conventional cell.", "The remaining notes are on the crystal's structure and ground state.", "Nearly all the compounds of Am from which the hull is built are copies of like elements' compounds, so a missing competing phase is likelier than usual.", "A partly filled 5f shell has several states in r²SCAN, and a calculation can end in one that is up to 0.1 eV per atom above the lowest, with another gap and another ranking of the magnetic orders. In our tests against measurement, r²SCAN bound trivalent americium too weakly, by about 0.8 eV for each Am atom, and tetravalent by 0.4. So it can make americium divalent where it really isn't.", "The ground state's moments on americium are the spins alone, without the orbital moments that spin–orbit coupling brings. In trivalent americium, the usual kind, the orbital moment cancels the spin, so americium may really have no moment.", "r²SCAN puts the filled 5f levels of americium too high and the empty ones too low, so the real gap may be much wider than r²SCAN's, as it was by 1.5 to 2 eV in our tests of three dioxides.", "The ground state's two gaps alone don't show whether spin–orbit coupling has inverted the bands.", "r²SCAN can choose the wrong magnetic order, or give one to a crystal that really has none."], "caution": "The crystal's structure or ground state is in some doubt; see the notes after the results.", "values": {"band_gap_eV": 2.72, "gap_type": "direct", "valence_top_at": "Γ", "conduction_bottom_at": "Γ", "least_direct_gap_eV": 2.72, "band_gap_with_spin_orbit_eV": null}, "structure": {"cell": {"a": 7.31, "b": 6.094, "c": 7.503, "beta": 117.1}, "sites": [["Ba", "2a", 0.1296, -0.0017, 0.3958], ["Ba", "2a", 0.3104, 0.5, 0.1369], ["Al", "2a", 0.1653, 0.9895, 0.8399], ["Am", "2a", 0.4021, 0.4992, 0.6618], ["O", "2a", 0.0952, 0.5139, 0.3425], ["O", "2a", 0.2119, 0.0105, 0.091], ["O", "2a", 0.2445, 0.7295, 0.7926], ["O", "2a", 0.298, 0.1968, 0.7812], ["O", "2a", 0.4957, 0.7702, 0.504]], "relaxed_in": "r²SCAN", "starting_structure": "a guess, made by putting other elements into another crystal's structure, with its cell estimated from like compounds, by learned potentials and a fit to DFT's volumes"}, "ground_state": {"method": "r²SCAN", "program": "our DFT code", "energy_above_hull_meV_per_atom": 3, "band_gap_eV": 0.66, "band_gap_with_spin_orbit_eV": 0.39, "magnetic_order": "ferromagnetic", "kind_of_order_is_decided_in_this_method": false}, "notes_on_the_results": {"notes": ["Both edges belong to the majority spin.", "The conduction bands are as low at the zone-boundary point k = (0.5, 0, −0.5), to within 0.01 eV.", "The remaining notes are on the crystal's structure and ground state.", "The magnetic order is undecided, since the lowest states are too close to rank with confidence."]}, "run_times": {"this_property": ["Our DFT code, HSE06 single point with band energies, 2 runs (18 atoms, 30 k-points, bands at 8 k-points, spin-polarised): 9.8 to 16 min each on 16 vCPUs (Intel Xeon).", "Our DFT code, PBEsol+U single point, 3 runs (18 atoms, 8 k-points, spin-polarised): 15 to 65 s each on 4 vCPUs (Intel Xeon), summing to 2.2 min.", "Our DFT code, PBEsol+U search for the lowest filling of the orbitals (18 atoms, 8 k-points, spin-polarised, light settings): 2.9 min on 4 vCPUs (Intel Xeon).", "Together these used 7.1 vCPU-hours."]}}